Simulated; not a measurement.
{"material": "amorphous SiO₂/largely crystalline HfO₂ with an oxide layer of 50% P and 50% Yb, at 3.6×10¹⁴ cations/cm²", "family": "thinner and thicker dipole layers between amorphous silica and largely crystalline hafnia", "design": {"dopant": "P", "codopant": "Yb", "share": 50, "cations": 4}, "added_cations_1e14_per_cm2": {"P": 1.81, "Yb": 1.81}, "method": "Learned potentials made this structure. NEP89 quenched the two films, and PET-MAD relaxed them, and then, with every mass set to 25 u, melted the middle of the stack at 5000 K, held it at 3200 K for 4.5 ps, cooled it to 1400 K in 9 ps and then to 100 K, and relaxed it. r²SCAN in VASP at 420 eV (PAW, Γ point, dipole correction) then relaxed it for up to 12 steps, towards 0.12 eV/Å. Atoms tagged 0 stayed where the potentials put them, and those tagged 2 moved as one body. A threshold shift is the vacuum step of a blank, which is the same stack with a layer of HfO₂, less this stack's. The learned potential is poor for open 4f shells, so it melted Lu in place of Yb, and only the DFT relaxation tells the two apart. There Yb is trivalent, with its 4f electrons held in the core, so their levels are left out of the gap. In trials with P alone, at eight cations a cell, no chain of bonds joined the silica to the hafnia in 3 of 16 cells. The shift of such a cell is that of two separate faces with the oxide between them, and not of a bonded gate stack. Our DFT code has no PAW file of Eu, Gd or Yb with 4f in the core, so VASP calculated these cells. The undoped ones are our DFT code's. The blank's layer has as many cations as this one. What HSE06 adds to the blank is taken from a blank with eight. No cell was tested for whether bonds still join the silica to the hafnia.", "check_against_measurements": "At this dose the method failed its check. With La, Al and Y, mean shifts from the blank were 0.165 V off, where predicting no shift gives 0.166, though the three came out in the measured order. From the stack with no layer, which wasn't the check's zero, they were 0.05 V off. The measured values were interpolated or scaled from other doses, and the other elements and quantities are unchecked at this one. No measured shift was compared for P. No measured shift was compared for Yb.", "limits": "There is no silicon channel, gate metal or fixed charge, and the layer was put at the interface by hand. The potentials have no explicit long-range electrostatics. PET-MAD's energies favour large dipoles more than r²SCAN's do, so it probably exaggerates differences between layers. The slab's free faces can set its gap. The melt's height is fixed by an assumed volume for each oxide, which the added thickness mostly repeats.", "note": "This is one small glass. Its step scatters from glass to glass by 0.6 to 1.2 V, depending on the layer, so only the mean of many is a prediction. A state's shares are of its weight inside VASP's PAW spheres, and another division would give other shares.", "zero_of_the_shifts": "The blank only adds HfO₂ to HfO₂, which should shift nothing, yet its vacuum step lies 0.21 ± 0.05 V from that of the stack with no layer, for an unknown cause. So the zero of these shifts is unsure by about that much, and those from the blank were mostly more negative than the measured ones. This layer's mean shift is negative from the blank and positive from the stack with no layer, so the calculation doesn't show which way it moves a threshold.", "threshold_shift_of_all_cells_V": {"mean": -0.205, "standard_error": 0.078, "cells": 126, "mean_from_the_stack_with_no_layer": 0.014}, "r2SCAN": {"vacuum_step_hafnia_less_silica_eV": -2.402, "slab_gap_eV": 3.186, "highest_filled_state_shares": {"O": 0.98, "Si": 0.02, "Hf": 0.01, "P": 0.0, "Yb": 0.0}, "lowest_empty_state_shares": {"O": 0.17, "Si": 0.0, "Hf": 0.83, "P": 0.0, "Yb": 0.01}, "threshold_shift_V": 0.831, "largest_force_left_eV_per_angstrom": 0.21, "dopants": {"P": {"effective_coordination_number": 3.95, "oxygen_bond_angstrom": 1.534, "share_of_its_oxygens_on_Si": 0.0, "share_of_its_oxygens_on_Hf": 0.62}, "Yb": {"effective_coordination_number": 4.4, "oxygen_bond_angstrom": 2.145, "share_of_its_oxygens_on_Si": 0.33, "share_of_its_oxygens_on_Hf": 0.44}}, "Si_O_Si_bridges": 43, "oxygens_on_one_Si": 9, "O_O_bonds": 0}, "structure_from_the_learned_potentials": {"cell_angstrom": [10.5, 10.5, 28.0], "elements": "O O O O O Si Si O O O O O O O Si O O Si O O O Si Si Si Si O O Si O O O Si O Si O O O O O O O Si O O O Si O Si O O Si Si O O Si O Si O O Si Si O O O Si O Si O O Si O Si Hf Hf Hf Hf Hf O O O O Hf O O Hf O Hf Hf Hf O O O O Hf O Hf O O O O O O O O O O O O O O O Hf Hf O Hf O Hf O O O Hf O Hf O O O O Hf O Hf O Hf Hf Hf O O O O O O O O O Hf O O O P Yb P O O O O O Yb", "tags": "111011110011111000011110100010110000011011011000010000010010110001100001212121212122212122111222111222212211211212212212111122111111212212212211111111111111", "positions_angstrom": [[3.669, 9.213, 12.681], [2.446, 8.005, 10.615], [2.178, 4.593, 10.048], [6.349, 4.383, 5.73], [6.962, 8.902, 9.32], [3.492, 7.86, 11.879], [1.556, 3.891, 11.383], [4.871, 7.348, 11.243], [3.03, 7.819, 6.083], [0.044, 4.913, 8.461], [10.405, 0.369, 9.842], [7.972, 3.968, 11.944], [7.825, 9.888, 11.663], [5.761, 4.981, 11.528], [1.984, 7.091, 14.259], [4.617, 9.996, 6.251], [5.6, 1.878, 5.737], [1.66, 4.864, 8.517], [2.139, 3.711, 7.485], [2.926, 6.753, 12.944], [7.481, 7.236, 11.316], [6.458, 3.478, 11.555], [2.492, 9.052, 9.388], [7.954, 4.515, 5.995], [6.128, 6.438, 10.833], [3.749, 8.804, 8.432], [10.024, 2.492, 7.416], [2.183, 3.877, 5.864], [6.421, 2.908, 10.014], [4.959, 3.397, 7.81], [0.911, 0.006, 12.35], [9.275, 3.356, 11.311], [3.728, 3.622, 5.434], [8.817, 10.15, 6.131], [9.662, 0.844, 5.399], [1.021, 2.878, 5.269], [1.15, 9.013, 8.43], [6.107, 2.316, 12.592], [6.305, 6.389, 9.204], [2.187, 6.271, 7.922], [0.014, 4.351, 11.489], [3.054, 1.325, 10.885], [5.723, 0.973, 8.21], [9.421, 8.518, 9.921], [2.673, 0.029, 10.019], [6.803, 7.678, 8.282], [1.872, 5.429, 5.456], [10.202, 9.527, 8.913], [5.679, 7.827, 7.113], [3.36, 1.239, 12.412], [5.149, 3.364, 6.182], [10.038, 2.383, 5.789], [9.385, 9.998, 7.632], [8.171, 4.303, 7.61], [5.798, 0.552, 6.627], [3.998, 2.205, 9.938], [9.48, 3.697, 8.358], [8.848, 3.365, 5.249], [9.438, 1.757, 16.69], [4.233, 8.568, 6.918], [7.942, 8.676, 10.644], [9.101, 3.062, 9.745], [7.244, 10.468, 6.248], [8.555, 5.945, 5.478], [9.135, 7.288, 6.198], [1.514, 2.198, 10.894], [5.306, 2.349, 8.995], [8.223, 7.359, 7.556], [0.26, 7.228, 6.375], [1.817, 6.752, 6.411], [8.934, 8.699, 5.396], [0.272, 0.951, 11.283], [0.994, 1.353, 22.315], [5.663, 5.227, 18.753], [3.589, 3.104, 21.23], [0.924, 8.495, 18.734], [8.837, 6.603, 21.207], [5.012, 8.586, 16.463], [2.472, 4.852, 20.935], [2.155, 3.978, 12.84], [7.718, 4.854, 20.922], [2.432, 10.389, 13.757], [4.96, 3.108, 22.704], [7.402, 10.098, 22.74], [6.254, 1.352, 22.326], [9.45, 3.083, 19.05], [3.59, 6.605, 21.227], [5.466, 1.019, 18.677], [8.835, 10.103, 21.206], [2.146, 3.101, 22.751], [8.857, 6.574, 19.128], [2.878, 6.321, 15.464], [1.083, 4.696, 16.942], [6.254, 4.853, 22.324], [10.204, 3.103, 22.682], [0.998, 4.851, 22.317], [8.553, 4.722, 17.065], [10.308, 3.078, 14.754], [6.282, 9.538, 14.468], [4.999, 1.36, 20.745], [5.0, 8.354, 20.743], [7.403, 6.604, 22.738], [2.145, 6.604, 22.744], [8.828, 10.198, 19.103], [7.718, 8.353, 20.919], [10.246, 1.357, 20.725], [1.075, 6.38, 18.85], [6.368, 9.653, 18.594], [10.247, 8.357, 20.727], [6.484, 3.346, 18.556], [1.745, 8.624, 14.517], [6.256, 8.351, 22.322], [8.041, 8.344, 18.214], [7.402, 3.104, 22.74], [0.998, 8.354, 22.315], [7.51, 8.352, 16.293], [3.587, 10.106, 21.226], [4.958, 10.106, 22.698], [6.096, 3.606, 15.553], [2.144, 10.104, 22.748], [1.413, 4.291, 14.776], [6.271, 1.345, 16.844], [4.453, 2.184, 16.006], [3.975, 2.089, 17.921], [10.205, 6.604, 22.681], [4.958, 6.605, 22.703], [4.494, 5.153, 17.173], [4.695, 8.413, 18.453], [3.948, 10.152, 19.147], [7.523, 3.063, 16.833], [9.951, 8.401, 17.55], [10.006, 5.013, 18.404], [8.836, 3.104, 21.207], [2.582, 6.056, 17.506], [2.471, 1.356, 20.932], [10.247, 4.852, 20.729], [8.665, 1.202, 14.456], [2.474, 8.357, 20.934], [4.997, 4.858, 20.744], [1.124, 0.008, 18.681], [10.202, 10.109, 22.68], [7.718, 1.353, 20.929], [3.92, 6.471, 19.162], [10.078, 1.122, 18.604], [6.377, 7.02, 18.492], [0.733, 6.061, 14.239], [3.654, 0.704, 15.126], [9.952, 1.612, 15.151], [7.094, 0.517, 13.196], [6.191, 8.399, 15.463], [9.606, 1.883, 11.914], [5.967, 7.029, 14.801], [2.638, 8.091, 17.714], [3.295, 3.658, 15.226], [0.679, 0.76, 15.066], [4.82, 5.28, 15.01]]}, "structure_after_r2SCAN": {"cell_angstrom": [10.5, 10.5, 28.0], "elements": "O O O O O Si Si O O O O O O O Si O O Si O O O Si Si Si Si O O Si O O O Si O Si O O O O O O O Si O O O Si O Si O O Si Si O O Si O Si O O Si Si O O O Si O Si O O Si O Si Hf Hf Hf Hf Hf O O O O Hf O O Hf O Hf Hf Hf O O O O Hf O Hf O O O O O O O O O O O O O O O Hf Hf O Hf O Hf O O O Hf O Hf O O O O Hf O Hf O Hf Hf Hf O O O O O O O O O Hf O O O P Yb P O O O O O Yb", "tags": "111011110011111000011110100010110000011011011000010000010010110001100001212121212122212122111222111222212211211212212212111122111111212212212211111111111111", "positions_angstrom": [[3.712, 9.236, 12.622], [2.45, 8.007, 10.594], [2.19, 4.601, 10.034], [6.349, 4.383, 5.73], [6.976, 8.898, 9.324], [3.541, 7.885, 11.81], [1.587, 3.888, 11.356], [4.918, 7.391, 11.174], [3.03, 7.819, 6.083], [0.044, 4.913, 8.461], [10.392, 0.387, 9.806], [7.985, 3.932, 11.962], [7.893, 9.928, 11.6], [5.801, 5.025, 11.585], [2.015, 7.079, 14.125], [4.617, 9.996, 6.251], [5.6, 1.878, 5.737], [1.66, 4.864, 8.517], [2.139, 3.711, 7.485], [3.02, 6.744, 12.858], [7.519, 7.255, 11.335], [6.462, 3.503, 11.536], [2.489, 9.059, 9.373], [7.954, 4.515, 5.995], [6.173, 6.462, 10.833], [3.749, 8.804, 8.432], [10.024, 2.492, 7.416], [2.183, 3.877, 5.864], [6.425, 2.962, 9.992], [4.959, 3.397, 7.81], [0.945, -0.036, 12.269], [9.297, 3.34, 11.327], [3.728, 3.622, 5.434], [8.817, 10.15, 6.131], [9.662, 0.844, 5.399], [1.021, 2.878, 5.269], [1.15, 9.013, 8.43], [6.051, 2.333, 12.539], [6.351, 6.375, 9.211], [2.187, 6.271, 7.922], [0.045, 4.316, 11.546], [3.051, 1.327, 10.859], [5.723, 0.973, 8.21], [9.453, 8.498, 9.919], [2.675, 0.037, 9.994], [6.803, 7.678, 8.282], [1.872, 5.429, 5.456], [10.202, 9.527, 8.913], [5.679, 7.827, 7.113], [3.344, 1.258, 12.396], [5.149, 3.364, 6.182], [10.038, 2.383, 5.789], [9.385, 9.998, 7.632], [8.171, 4.303, 7.61], [5.798, 0.552, 6.627], [4.012, 2.208, 9.938], [9.48, 3.697, 8.358], [8.848, 3.365, 5.249], [9.571, 1.807, 16.538], [4.233, 8.568, 6.918], [7.98, 8.675, 10.629], [9.121, 3.076, 9.76], [7.244, 10.468, 6.248], [8.555, 5.945, 5.478], [9.135, 7.288, 6.198], [1.514, 2.199, 10.868], [5.311, 2.355, 8.988], [8.223, 7.359, 7.556], [0.26, 7.228, 6.375], [1.817, 6.752, 6.411], [8.934, 8.699, 5.396], [0.285, 0.939, 11.243], [1.237, 1.373, 22.02], [5.872, 5.229, 18.432], [3.831, 3.123, 20.935], [1.098, 8.505, 18.448], [9.08, 6.623, 20.912], [5.172, 8.517, 16.212], [2.715, 4.871, 20.64], [2.289, 4.001, 12.763], [7.96, 4.874, 20.627], [2.45, 10.372, 13.68], [5.202, 3.127, 22.409], [7.644, 10.117, 22.445], [6.496, 1.371, 22.031], [9.675, 3.111, 18.832], [3.832, 6.624, 20.932], [5.66, 1.047, 18.394], [9.078, 10.122, 20.911], [2.388, 3.12, 22.456], [9.048, 6.594, 18.855], [2.921, 6.267, 15.29], [1.23, 4.664, 16.778], [6.497, 4.872, 22.029], [10.446, 3.122, 22.387], [1.241, 4.87, 22.022], [8.664, 4.674, 16.837], [10.462, 3.058, 14.585], [6.404, 9.485, 14.247], [5.241, 1.379, 20.45], [5.242, 8.373, 20.448], [7.645, 6.623, 22.443], [2.387, 6.623, 22.449], [9.051, 10.224, 18.832], [7.961, 8.372, 20.624], [10.488, 1.376, 20.43], [1.232, 6.413, 18.596], [6.573, 9.671, 18.274], [10.489, 8.377, 20.432], [6.652, 3.325, 18.228], [1.797, 8.604, 14.426], [6.498, 8.37, 22.027], [8.223, 8.356, 17.931], [7.645, 3.124, 22.445], [1.24, 8.374, 22.02], [7.656, 8.274, 16.027], [3.83, 10.126, 20.932], [5.201, 10.126, 22.404], [6.16, 3.638, 15.259], [2.386, 10.123, 22.453], [1.508, 4.321, 14.66], [6.353, 1.356, 16.526], [4.509, 2.213, 15.814], [4.141, 2.158, 17.754], [10.447, 6.624, 22.386], [5.201, 6.624, 22.408], [4.676, 5.2, 16.892], [4.896, 8.421, 18.184], [4.173, 10.171, 18.869], [7.619, 3.051, 16.445], [10.12, 8.404, 17.271], [10.156, 5.009, 18.139], [9.078, 3.124, 20.912], [2.763, 6.058, 17.314], [2.713, 1.375, 20.637], [10.489, 4.871, 20.434], [8.594, 1.426, 14.425], [2.716, 8.376, 20.639], [5.239, 4.877, 20.449], [1.326, 0.002, 18.412], [10.445, 10.128, 22.386], [7.96, 1.372, 20.634], [4.137, 6.473, 18.899], [10.308, 1.143, 18.362], [6.572, 7.034, 18.243], [0.769, 6.051, 14.088], [3.606, 0.711, 15.09], [9.995, 1.646, 15.003], [7.13, 0.571, 13.094], [6.339, 8.323, 15.21], [9.618, 1.853, 11.911], [6.09, 6.978, 14.528], [2.832, 8.076, 17.478], [3.37, 3.671, 15.108], [0.601, 0.664, 14.866], [4.873, 5.269, 14.664]]}, "run_times": ["melt and quench of 2 cells with the learned potential PET-MAD, 64 runs (156 atoms): 1,892 to 5,159 s each on 4 vCPUs (AMD EPYC, Intel Xeon).", "r²SCAN relaxation in VASP, 128 runs (156 atoms): 728 to 9,802 s each on 16 vCPUs (AMD EPYC, Intel Xeon).", "HSE06 single point in VASP, 4 runs (156 atoms): 1,035 to 1,265 s each on 16 vCPUs (AMD EPYC, Intel Xeon)."]}